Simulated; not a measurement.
{"formula": "TiF3", "space_group": "C2/c", "property": "surface energy and band edges", "of": {"face": "(1 1 -1)", "termination": "half a plane of F, with F at 1.50 Å and Ti at 1.88 Å beneath it as cut"}, "method": {"name": "r²SCAN+U (U = 1.4 eV on Ti) on a slab", "program": "dft"}, "notes": ["The cut leaves half of one plane on each side, and a face that ends in a whole plane can have very different values.", "The cut breaks 6.9 Ti–F (2.01 Å) bonds per nm², for the two new faces together.", "In the slab, the orbitals that have a U started from the crystal's own filling. The free atoms were slightly shaken. The outer ions' other fillings weren't searched, and one may lie lower.", "The slab is bare and stoichiometric. A learned potential (PET-OMat) chose its cut and starting positions, from which r²SCAN+U relaxed it.", "The remaining notes are on the crystal's structure and ground state.", "In our tests on five chlorides and bromides, the gap in r²SCAN with a U was up to 1.5 eV too narrow. We have tested no fluoride, whose gap may be several eV too narrow.", "r²SCAN+U can choose the wrong magnetic order, or give one to a crystal that really has none.", "A U can give moments to a compound with one d electron that really has none, as it does the metal SrVO₃, and VO₂, whose ions really pair.", "With a U, an order of the d orbitals can distort a crystal far more than it really does."], "caution": "Some of these results are doubtful; see the notes after them.", "structure": {"cell": {"a": 8.957, "b": 5.312, "c": 5.487, "beta": 122.1}, "sites": [["Ti", "4c", 0.25, 0.25, 0], ["F", "4e", 0, 0.6457, 0.25], ["F", "8f", 0.2007, 0.051, 0.2444]], "relaxed_in": "r²SCAN+U (U = 1.4 eV on Ti)", "starting_structure": "a measured one from the Crystallography Open Database", "slab": {"atoms": 24, "thickness_A": 11.4, "surface_cell": {"a": 5.21, "b": 5.58, "gamma": 90.1}}}, "values": {"surface_energy_J_per_m2": null, "ionisation_energy_eV": null, "electron_affinity_eV": null}, "ground_state": {"method": "r²SCAN+U", "program": "dft", "energy_above_hull_meV_per_atom": 0, "magnetic_order": "ferromagnetic"}, "notes_on_the_results": {"notes": ["The slab, or the cell that it's set against, may not have kept the crystal's state of spins and orbitals. So its figures are unreliable, and none is given as a value.", "The remaining notes are on the crystal's structure and ground state.", "The crystal's relaxation began in space group R-3c with 8 atoms in the primitive cell, and didn't keep that symmetry."], "on_the_method": {"known_error": "None applies, since it gives no value."}}, "run_times": {"this_property": ["The learned potential PET-OMat, first guess at the structure, which DFT may not use (8 atoms): 7 s on 4 vCPUs (AMD EPYC).", "The learned potential PET-OMat, screening and relaxations of candidate slabs, 4 runs (at most 96 atoms): from 56 s (1 face) to 9.0 min (13 faces) on 16 vCPUs (AMD EPYC), summing to 14 min.", "r²SCAN+U relaxation in a fixed cell, 6 runs (spin-polarised): from 15 s (8 atoms, 120 k-points, 6 steps) to 3.9 min (48 atoms, 8 k-points, cell with vacuum, 16 steps) on 16 vCPUs (AMD EPYC), summing to 8.8 min.", "r²SCAN+U single point, 2 runs (8 atoms, spin-polarised): 21 s (112 k-points) and 23 s (120 k-points) on 4 vCPUs (AMD EPYC).", "r²SCAN+U single point, 4 runs (spin-polarised): from 10 s (16 atoms, 72 k-points) to 49 s (48 atoms, 12 k-points, cell with vacuum) on 16 vCPUs (AMD EPYC), summing to 1.8 min.", "r²SCAN+U single point with band energies (8 atoms, 4×4×4 k-mesh, bands at 1 k-point, spin-polarised): 10 s on 4 vCPUs (AMD EPYC).", "HSE06 single point with band energies (8 atoms, 4×4×4 k-mesh, bands at 2 k-points, spin-polarised): 27 s on 16 vCPUs (AMD EPYC).", "Together these used 6.8 vCPU-hours.", "These runs were for 3 cuts of its faces together."]}}